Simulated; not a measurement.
{"formula": "MnZr2N3", "space_group": "Immm", "property": "band gap", "method": {"name": "HSE06, without phonons or spin–orbit coupling", "program": "dft", "known_error": "In our tests HSE06 left no gap in two magnets that are measured to have one of about 1 eV or more."}, "notes": ["The calculation keeps the crystal's symmetry, so it could miss a gap that needs orbitals or charges to order, or atoms to pair.", "The remaining notes are on the crystal's structure and ground state.", "r²SCAN can give a metal moments that are too large, or that the real one lacks, and can choose the wrong order."], "caution": "The crystal's structure or ground state is in some doubt; see the notes after the results.", "structure": {"cell": {"a": 3.118, "b": 3.587, "c": 11.881}, "sites": [["Mn", "2a", 0, 0, 0], ["Zr", "4i", 0, 0, 0.3518], ["N", "2d", 0.5, 0, 0.5], ["N", "4i", 0, 0, 0.169]], "relaxed_in": "r²SCAN", "starting_structure": "a calculated one, made by putting other elements into a structure from the Materials Project or the Crystallography Open Database and relaxing it with the learned potential PET-OMat"}, "values": {"band_gap_eV": 0.0}, "ground_state": {"method": "r²SCAN", "program": "dft", "energy_above_hull_meV_per_atom": 70, "band_gap_eV": 0.0, "magnetic_order": "antiferromagnetic"}, "notes_on_the_results": {"notes": ["The remaining notes are on the crystal's structure and ground state.", "Against the structure on which the magnetic orders were first compared, the lowest one's relaxation strains the crystal by up to 1.7%."]}, "run_times": {"this_property": ["HSE06 single point with band energies, 2 runs (12 atoms, 135 k-points, bands at 12 k-points, spin-polarised): 5.8 to 8.2 min each on 16 vCPUs (AMD EPYC).", "PBEsol+U single point, 2 runs (12 atoms, 24 k-points, spin-polarised): 3 to 4 s each on 4 vCPUs.", "PBEsol+U search for the lowest filling of the orbitals (12 atoms, 24 k-points, spin-polarised, light settings): 4 s on 4 vCPUs (AMD EPYC 9R45).", "Together these used 3.8 vCPU-hours."]}}